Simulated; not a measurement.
{"property": "binding of a point defect to a dislocation", "host": "AlN", "host_structure": "wurtzite", "dislocation": "threading screw (c-type) dislocation", "burgers_vector": "[0001], 4.98 Å long", "line": "[0001]", "form": "a bonding from a further search", "defect": "In in place of Al", "series": ["Substitutes for Al, and its vacancy, at the threading screw (c-type) dislocation in AlN, by defect", "In in place of Al at the dislocations of AlN, by dislocation"], "definition": "The defect's energy in the perfect crystal less that at its best place found at the core, each over the same cell without it, so that a positive value means attraction. The defect is defined by the atoms added and removed, and may take any shape. The main value has the Fermi level at the middle of each method's own gap, and on each side the charge that HSE06 makes stable there, among those found. The cores' own bands keep their filling.", "cell": "A periodic cell of 672 atoms, 10.0 Å long along the line, has two straight dislocations of opposite sign. Each lies 19 Å from the nearest other, and the cell was strained to cancel its mean stress, except along the line. One dislocation takes the defect.", "method": "Plane-wave PAW DFT in our DFT code, at 0 K, with no vibrations or spin–orbit coupling. Every run has a cutoff of 330 eV (the middle of its fade, and below the program's default for many elements) and Gaussian smearing of 0.01 eV. r²SCAN relaxed the structures, at its own lattice. The values in HSE06 and a dielectric-dependent r²SCAN hybrid (23.6% exact exchange, which is 1/ε∞ in r²SCAN) are single points on those. Each supercell's energy follows our DFT code's search for lower electronic states, magnetic ones included. The reference is a perfect supercell of 672 atoms with the same length along the line. Forces are under 0.02 eV/Å, at the k-point (¼, ¼, ¼). Charged cells have Kumagai and Oba's correction, with r²SCAN's static permittivity (a mean of 8.2), and the two cells are aligned by the potential at the atoms farthest from the cores. A charge counts only where our own test finds its carriers bound to the defect, and not spread through the cell or along a core. A carrier that only a hybrid's own relaxation would trap is missed.", "search": "At the core the learned potential PET-MAD made 62 relaxations, from unlike sites and from random leaps. At each charge of the main search another learned potential relaxed 42 starts. DFT relaxed 13 structures: the lowest of those and some sites picked for their strain or bonding, and at other charges its own lowest and some with a bond opened. The perfect crystal was searched likewise, with 3 in DFT.", "known_errors": "This kind of calculation missed its small check against measurements. In Si, r²SCAN binds neutral O 44% and neutral B 90% more strongly than measured, and neutral Au 53% more weakly, though measurements average over sites. A weaker check of sites, mostly against images of nitride alloys, passed with 9 of 10: in eight cases in GaN, AlN and diamond (four from one experiment) r²SCAN puts the solute on the observed side of the core, as its size alone would, and in GaN it picks the dislocation that gathers more Al, but not the one that gathers more Mg. Binding energies in other hosts, and the charge levels, are unchecked. In 15 repeats, a cell with 1.8 times the atoms changed r²SCAN's binding by 0.025 eV (3%) on average, and by up to 0.08 eV (20%) for a charged dopant in GaAs. In 5, a longer line changed it by 0.016 eV (1%) on average. In 29 random cases, two searches from different seeds, one twice as wide and neither with exchanges of atoms, gave main values within 0.05 eV in 25. For a vacancy and an interstitial in SiC they differed by 0.6 and 0.7 eV (19 and 66%). In 6 cases the energy at some charge differed by over 0.1 eV, so the other charges and the levels are less sure. On 67 bindings in 14 semiconductors, r²SCAN in VASP differed by 0.024 eV (2%) on average, and at most by 0.18 eV (43%), for Cu in InP. That leaves out five in which VASP ended in another spin state, and those in which it gave no value. In 58 tests of r²SCAN, PBEsol and RPBE on small cells, these settings gave forces within 0.5% of those at 600 eV with the default cores.", "charge": {"at_the_core": 0, "in_the_perfect_crystal": 0}, "binding_energy_eV": {"r²SCAN": 2.16, "HSE06": 2.08, "dielectric-dependent r²SCAN hybrid": 2.12}, "agreement": "All find attraction. They span 0.08 eV, or 4% of their mean size.", "by_charge": {"+2": {"r²SCAN at the core": "4 N at 2.15–2.30 Å, 0.0 μB, but not stable while the clean core is neutral, so the core itself may hold these carriers", "r²SCAN in the perfect crystal": "leaves holes in a band"}, "+1": {"r²SCAN at the core": "5 N at 2.28–2.40 Å, 1.0 μB, but not stable while the clean core is neutral, so the core itself may hold these carriers", "r²SCAN in the perfect crystal": "not calculated"}, "0": {"r²SCAN at the core": "5 N at 2.26–2.44 Å, 0.0 μB", "r²SCAN in the perfect crystal": "4 N at 2.09–2.12 Å, 0.0 μB", "binding_eV": {"r²SCAN": 2.16, "HSE06": 2.08}}, "−1": {"r²SCAN at the core": "5 N at 2.29–2.42 Å, 1.0 μB", "r²SCAN in the perfect crystal": "not calculated"}, "−2": {"r²SCAN at the core": "6 N + 2 Al at 2.36–2.85 Å, 0.0 μB", "r²SCAN in the perfect crystal": "leaves electrons in a band"}}, "charge_levels": {"about": "Transitions between the charges that count, in eV above the perfect crystal's valence edge, so with no shallow, hydrogen-like ones. HSE06 has only the charges that r²SCAN makes stable in or near its gap, at the core or in the crystal. The core's are given only within the window in which the clean core stays neutral, as judged by the clean array's bands and by opening or forming a bond to trap two carriers, with like trials of one. Here it's narrowed by a deeper trap, which separate runs found by relaxing a guest's charged form without the guest.", "r²SCAN": {"crystal's_gap": 4.91, "in_the_perfect_crystal": "none found", "window": [1.14, 3.24], "at_the_core": {"0/−1": 3.02, "−1/−2": 3.07}, "binding_eV_with_the_Fermi_level_at_the_window's_ends": [2.16, 2.55]}, "HSE06": {"crystal's_gap": 5.59, "in_the_perfect_crystal": "none found", "window": [1.78, 3.77], "at_the_core": {"0/−2": 3.61}, "binding_eV_with_the_Fermi_level_at_the_window's_ends": [2.08, 2.39]}}, "by_place": {"about": "r²SCAN's binding at each unlike place that it relaxed, with the charge 0 there and in the perfect crystal.", "columns": ["x from the core's middle (Å)", "y", "the clean site's volume (% over the crystal's)", "nearest atoms", "binding (eV)"], "rows": [[0.9, -1.6, 18.8, "5 N at 2.26–2.44 Å", 2.16], [-0.1, -0.8, 11.7, "4 N at 2.09–2.36 Å", 0.45], [-1.5, -1.6, -2.9, "4 N at 2.01–2.27 Å", 0.38], [9.3, 9.9, 0.1, "4 N at 2.09–2.12 Å", 0.03, "between the dislocations"], [-1.9, 2.1, -10.1, "4 N at 2.05–2.12 Å", -1.07]]}, "structures_in_r²SCAN": {"about": "Of the main states. Atoms are given in Å from the guest, with z along the line, and at the core y normal to {1-100}. The crystal's nearest neighbours are 1.89 Å apart. A Löwdin charge depends on its basis, and suits only a comparison of the two places.", "clean_core": {"period_ang": 9.96, "in_9.96_ang_of_line": {"rings_of_3_4_5_or_7_atoms": {"4": 4}, "atoms_without_their_four_usual_neighbours": {"Al bonded to 3 N": 4, "N bonded to 3 Al": 4}}, "shortest_and_longest_bonds_ang": {"Al–N": [1.75, 2.12]}, "least_and_greatest_bond_angle_deg": [82, 162]}, "at_the_core": {"ang_from_the_core's_middle": 1.9, "clean_site's_Voronoi_volume_percent_over_the_crystal's": 18.8, "clean_site's_neighbours": {"N": 3}, "electron's_potential_energy_at_the_clean_site_over_the_far_atoms'_eV": -1.42, "nearest_atoms": "5 N at 2.26–2.44 Å", "ang_off_its_site": 0.43, "host_atoms_that_moved_over_0.3_bonds": 0, "Lowdin_charge_e": 1.03, "moment_added_to_the_cell_muB": 0.0, "atoms": ["In 0.00 0.00 0.00", "N 0.59 -2.03 -0.80", "N 2.12 0.82 -0.05", "N 0.68 -0.07 2.18", "N -1.24 0.67 -1.85", "N -2.35 -0.26 0.61", "Al 2.09 0.66 -1.96", "Al -2.69 -0.25 -1.27", "Al 0.63 -1.97 2.31", "Al -1.00 -2.93 -0.53", "N -1.06 2.95 -0.42", "N 0.77 -0.35 -3.12", "Al -0.39 1.00 3.13", "N -0.88 -2.88 1.38"]}, "in_the_perfect_crystal": {"nearest_atoms": "4 N at 2.09–2.12 Å", "ang_off_its_site": 0.01, "host_atoms_that_moved_over_0.3_bonds": 0, "Lowdin_charge_e": 0.98, "moment_added_to_the_cell_muB": 0.0, "relaxation_volume_from_the_cell's_pressure_ang3": 8.9, "atoms": ["In 0.00 0.00 0.00", "N -1.72 -0.99 -0.65", "N 1.72 -0.99 -0.65", "N 0.00 1.99 -0.65", "N 0.00 0.00 2.12", "N 0.00 0.00 -3.04", "Al 1.59 -0.92 -2.52", "Al -1.59 -0.92 -2.52", "Al 0.00 1.83 -2.52", "Al -1.58 -0.91 2.55", "Al 1.58 -0.91 2.55", "Al 0.00 1.82 2.55", "Al 1.59 -2.73 0.01", "Al -1.59 -2.73 0.01", "Al -3.16 -0.01 0.01", "Al -1.57 2.74 0.01", "Al 3.16 -0.01 0.01", "Al 1.57 2.74 0.01"]}}, "run_times": ["r²SCAN relaxation of the host alone in the dipole's cell, with a search for lower electronic states, in our DFT code (672 atoms): 553 s on 16 vCPUs (AMD EPYC).", "a search of a defect's sites and shapes, with the learned potential PET-MAD, 2 runs (672 atoms): 249 to 387 s each on 16 vCPUs (AMD EPYC).", "r²SCAN relaxation of the defect in the dipole's cell, with a search for lower electronic states, in our DFT code, 13 runs (672 atoms): 476 to 11,661 s each on 16 vCPUs (AMD EPYC, Intel Xeon).", "relaxations with a learned potential, and not DFT, 8 runs (672 atoms): 7 to 22 s each on one shared H100.", "r²SCAN relaxation of the host after the guest has left, in the dipole's cell, with a search for lower electronic states, in our DFT code, 5 runs (672 atoms): 529 to 1,340 s each on 16 vCPUs (AMD EPYC, Intel Xeon).", "HSE06 single point of the defect in the dipole's cell, with a search for lower electronic states, in our DFT code, 4 runs (672 atoms): 34 to 41 s each on one H200.", "HSE06 single point of the host alone in the dipole's cell, with a search for lower electronic states, in our DFT code (672 atoms): 37 s on one H200.", "r²SCAN relaxation of carriers that the clean core traps, in the dipole's cell, with a search for lower electronic states, in our DFT code, 11 runs (672 atoms): 645 to 8,561 s each on 16 vCPUs (AMD EPYC, Intel Xeon).", "HSE06 single point of carriers that the clean core traps, in the dipole's cell, with a search for lower electronic states, in our DFT code, 4 runs (672 atoms): 1,423 to 1,816 s each on 32 vCPUs (AMD EPYC 9755, Intel Xeon).", "dielectric-dependent r²SCAN hybrid single point of the defect in the dipole's cell, with a search for lower electronic states, in our DFT code (672 atoms): 48 s on one H200.", "dielectric-dependent r²SCAN hybrid single point of the host alone in the dipole's cell, with a search for lower electronic states, in our DFT code (672 atoms): 53 s on one H200.", "r²SCAN relaxation of the host alone in the perfect supercell, with a search for lower electronic states, in our DFT code (672 atoms): 371 s on 16 vCPUs (AMD EPYC).", "r²SCAN relaxation of the defect in the perfect supercell, with a search for lower electronic states, in our DFT code, 3 runs (672 atoms): 385 to 1,728 s each on 16 vCPUs (AMD EPYC).", "HSE06 single point of the defect in the perfect supercell, with a search for lower electronic states, in our DFT code (672 atoms): 42 s on one H200.", "HSE06 single point of the host alone in the perfect supercell, with a search for lower electronic states, in our DFT code (672 atoms): 45 s on one H200.", "dielectric-dependent r²SCAN hybrid single point of the defect in the perfect supercell, with a search for lower electronic states, in our DFT code (672 atoms): 51 s on one H200.", "dielectric-dependent r²SCAN hybrid single point of the host alone in the perfect supercell, with a search for lower electronic states, in our DFT code (672 atoms): 54 s on one H200."]}